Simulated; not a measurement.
{"material": "amorphous SiO₂/largely crystalline HfO₂ with an oxide layer of 50% Mg and 50% Sr", "family": "dipole layers between amorphous silica and largely crystalline hafnia", "design": {"dopant": "Mg", "codopant": "Sr", "share": 50}, "added_cations_1e14_per_cm2": {"Mg": 3.63, "Sr": 3.63}, "method": "Learned potentials made this structure. NEP89 quenched the two films, and PET-MAD relaxed them, and then, with every mass set to 25 u, melted the middle of the stack at 5000 K, held it at 3200 K for 4.5 ps, cooled it to 1400 K in 9 ps and then to 100 K, and relaxed it. r²SCAN at 500 eV (PAW, Γ point, dipole correction) then relaxed it for up to 12 steps, towards 0.12 eV/Å. Atoms tagged 0 stayed where the potentials put them, and those tagged 2 moved as one body. The undoped stacks' and crystalline oxides' values were calculated beforehand in the DFT code, with the same PAW files. A threshold shift is the vacuum step of a blank, which is the same stack with a layer of HfO₂, less this stack's.", "check_against_measurements": "This method missed its check: for six elements, differences between mean shifts were 0.32 V off, where 0.25 was allowed and predicting no change gives 0.44. That supports a large change's direction, and not its size. The other quantities are unchecked. Measured with Sr alone, in other stacks: the most negative of five caps of unknown dose (Kirsch et al., Applied Physics Letters, 2008), whose shifts were 0.25 to 0.6 V in size (Sivasubramani et al., VLSI Symposium 2007).", "limits": "There is no silicon channel, gate metal or fixed charge, and the layer was put at the interface by hand. The potentials have no explicit long-range electrostatics. PET-MAD's energies favour large dipoles more than r²SCAN's do, so it probably exaggerates differences between layers. The slab's free faces can set its gap. The melt's height is fixed by an assumed volume for each oxide, which the added thickness mostly repeats.", "note": "This is one small glass. Its step scatters from glass to glass by 0.6 to 1.2 V, depending on the layer, so only the mean of many is a prediction. A state's shares are as the DFT code divides it among the atoms, and another division would give other shares.", "zero_of_the_shifts": "The blank only adds HfO₂ to HfO₂, which should shift nothing, yet its vacuum step lies 0.26 ± 0.05 V from that of the stack with no layer, for an unknown cause. So the zero of these shifts is unsure by about that much, and those from the blank were mostly more negative than the measured ones.", "threshold_shift_of_all_cells_V": {"mean": -0.717, "standard_error": 0.08, "cells": 128, "mean_from_the_stack_with_no_layer": -0.452}, "r2SCAN": {"vacuum_step_hafnia_less_silica_eV": -0.803, "slab_gap_eV": 4.237, "highest_filled_state_shares": {"O": 0.94, "Si": 0.03, "Hf": 0.01, "Sr": 0.01, "Mg": 0.0}, "lowest_empty_state_shares": {"O": 0.4, "Si": 0.0, "Hf": 0.59, "Sr": 0.0, "Mg": 0.01}, "threshold_shift_V": -0.899, "largest_force_left_eV_per_angstrom": 0.039, "dopants": {"Mg": {"effective_coordination_number": 4.24, "oxygen_bond_angstrom": 2.027, "share_of_its_oxygens_on_Si": 0.33, "share_of_its_oxygens_on_Hf": 0.78}, "Sr": {"effective_coordination_number": 5.64, "oxygen_bond_angstrom": 2.557, "share_of_its_oxygens_on_Si": 0.61, "share_of_its_oxygens_on_Hf": 0.57}}, "Si_O_Si_bridges": 43, "oxygens_on_one_Si": 11, "O_O_bonds": 0}, "structure_from_the_learned_potentials": {"cell_angstrom": [10.5, 10.5, 28.0], "elements": "O O O O O Si Si Si Si O Si Si O O O O O O O O Si Si O O Si Si O O O O Si O O Si Si O O Si O O Si Si Si Si O Si O O O O O O Si Si O O O Si O O O O O Si O O O O O Si O O Hf O Hf Hf Hf Hf O O O O O O O O O O O Hf O O O O O O O O O O O O O O Hf Hf Hf O O O O O Hf Hf Hf O O O O O Hf Hf Hf Hf Hf Hf O Hf O Hf Hf O O O O O Hf Hf O O Hf O O O O Sr Mg O O Mg O O O Sr Mg Sr O Sr O Mg", "tags": "0110100111100100111001010110001111000011111110111000011100000000001110012211112111212112212221211212122112122121212112121221222211221111212221121111111111111111", "positions_angstrom": [[1.5, 6.109, 8.384], [2.363, 7.437, 11.724], [8.755, 9.319, 11.74], [9.453, 1.032, 5.057], [0.19, 7.684, 12.963], [4.208, 8.184, 6.062], [9.647, 2.476, 5.852], [0.096, 5.44, 15.242], [0.774, 7.123, 11.562], [3.824, 9.278, 10.376], [8.334, 4.732, 9.171], [3.072, 6.487, 8.251], [7.533, 4.379, 7.753], [0.255, 4.309, 16.413], [8.498, 3.562, 5.438], [2.8, 2.696, 7.376], [2.145, 1.384, 9.66], [1.003, 3.077, 11.301], [5.009, 7.389, 11.858], [9.347, 2.106, 7.415], [7.524, 4.675, 6.167], [10.263, 4.054, 11.107], [7.769, 8.031, 7.496], [2.573, 1.192, 12.342], [6.704, 9.218, 7.526], [0.076, 6.829, 8.742], [9.021, 3.813, 12.108], [3.265, 4.152, 5.292], [8.193, 6.123, 5.782], [9.105, 8.671, 5.256], [1.533, 1.529, 11.216], [5.523, 1.619, 13.255], [8.989, 0.462, 9.554], [6.402, 1.626, 11.862], [9.963, 10.041, 5.568], [0.976, 9.902, 5.049], [5.645, 8.907, 6.341], [2.952, 1.328, 8.241], [5.699, 0.599, 10.825], [0.141, 0.654, 11.487], [5.543, 3.072, 14.132], [3.75, 7.728, 10.938], [9.097, 0.279, 11.163], [7.462, 4.308, 12.125], [9.141, 6.148, 9.098], [2.338, 2.895, 5.82], [7.976, 1.209, 11.933], [3.75, 6.692, 9.687], [7.407, 5.072, 10.454], [3.351, 7.867, 7.415], [0.69, 3.065, 5.687], [9.98, 10.101, 7.191], [4.397, 5.188, 5.93], [4.936, 10.246, 9.698], [5.998, 9.164, 9.018], [7.2, 5.825, 12.817], [5.934, 4.643, 5.727], [2.359, 10.478, 5.664], [3.961, 5.355, 7.498], [3.424, 9.337, 5.242], [2.252, 0.192, 7.296], [2.692, 1.472, 5.069], [4.458, 0.77, 8.504], [8.807, 7.499, 6.389], [10.143, 7.243, 7.252], [4.354, 6.725, 5.315], [0.331, 7.766, 10.069], [9.569, 3.766, 9.625], [6.401, 3.19, 11.457], [9.003, 0.622, 7.972], [7.481, 0.161, 7.542], [0.366, 5.56, 11.318], [3.963, 4.957, 22.522], [5.113, 3.206, 22.947], [5.552, 8.39, 18.866], [7.602, 9.934, 16.245], [1.364, 7.863, 14.92], [0.195, 10.332, 16.652], [10.362, 3.215, 22.951], [1.192, 6.738, 19.334], [1.349, 8.553, 16.928], [1.213, 3.36, 19.319], [2.67, 3.213, 22.898], [9.223, 6.19, 18.609], [5.433, 4.957, 21.133], [6.778, 6.832, 19.349], [3.273, 8.39, 14.722], [5.432, 8.458, 21.131], [10.359, 10.214, 22.946], [7.875, 6.405, 14.904], [7.917, 10.213, 22.896], [7.959, 8.462, 20.939], [5.434, 1.46, 21.128], [6.786, 3.118, 19.286], [2.668, 10.21, 22.894], [1.735, 10.142, 19.231], [1.572, 5.741, 14.63], [2.712, 1.465, 20.938], [9.131, 0.487, 15.456], [2.71, 8.464, 20.934], [4.025, 8.865, 17.574], [5.11, 10.209, 22.943], [5.107, 6.707, 22.946], [7.074, 3.585, 13.836], [4.97, 8.298, 15.779], [1.298, 10.215, 21.42], [1.974, 1.612, 18.583], [7.961, 4.961, 20.941], [10.358, 6.711, 22.947], [8.112, 8.441, 14.803], [7.916, 6.716, 22.897], [5.727, 9.997, 15.303], [6.551, 3.209, 21.421], [8.425, 1.786, 18.849], [1.301, 3.216, 21.423], [3.65, 2.751, 18.343], [10.291, 1.265, 18.167], [7.962, 1.464, 20.94], [6.471, 10.065, 19.358], [7.92, 3.213, 22.898], [7.471, 5.029, 18.493], [3.96, 8.458, 22.519], [9.211, 8.462, 22.524], [0.323, 4.994, 18.389], [6.547, 6.709, 21.422], [9.214, 4.961, 22.525], [2.666, 6.714, 22.89], [3.966, 1.459, 22.522], [3.99, 6.96, 19.207], [3.726, 4.932, 18.945], [6.549, 10.21, 21.421], [0.182, 8.464, 21.134], [7.668, 5.226, 16.503], [9.088, 3.629, 18.432], [9.064, 9.415, 17.638], [1.892, 1.126, 16.632], [9.214, 1.464, 22.526], [2.354, 8.252, 18.679], [0.184, 1.468, 21.135], [2.712, 4.959, 20.936], [1.296, 6.713, 21.418], [10.1, 6.903, 15.749], [7.3, 1.388, 17.261], [0.182, 4.963, 21.132], [5.125, 2.64, 15.639], [2.925, 3.925, 15.695], [5.183, 5.989, 13.211], [2.358, 5.271, 17.622], [0.645, 9.683, 14.682], [8.677, 8.015, 18.996], [5.402, 4.772, 17.953], [9.353, 5.012, 14.332], [5.806, 6.729, 14.902], [3.422, 0.421, 14.317], [9.505, 9.22, 13.585], [7.316, 7.533, 10.858], [6.588, 8.272, 17.157], [8.687, 2.965, 15.575], [4.49, 4.22, 13.695], [5.53, 2.654, 17.624]]}, "structure_after_r2SCAN": {"cell_angstrom": [10.5, 10.5, 28.0], "elements": "O O O O O Si Si Si Si O Si Si O O O O O O O O Si Si O O Si Si O O O O Si O O Si Si O O Si O O Si Si Si Si O Si O O O O O O Si Si O O O Si O O O O O Si O O O O O Si O O Hf O Hf Hf Hf Hf O O O O O O O O O O O Hf O O O O O O O O O O O O O O Hf Hf Hf O O O O O Hf Hf Hf O O O O O Hf Hf Hf Hf Hf Hf O Hf O Hf Hf O O O O O Hf Hf O O Hf O O O O Sr Mg O O Mg O O O Sr Mg Sr O Sr O Mg", "tags": "0110100111100100111001010110001111000011111110111000011100000000001110012211112111212112212221211212122112122121212112121221222211221111212221121111111111111111", "positions_angstrom": [[1.5, 6.109, 8.384], [2.411, 7.429, 11.714], [8.899, 9.265, 11.632], [9.453, 1.032, 5.057], [0.209, 7.598, 12.866], [4.208, 8.184, 6.062], [9.647, 2.476, 5.852], [0.269, 5.285, 14.938], [0.829, 7.1, 11.476], [3.824, 9.277, 10.374], [8.391, 4.738, 9.115], [3.072, 6.487, 8.251], [7.533, 4.379, 7.753], [0.448, 4.099, 16.057], [8.498, 3.562, 5.438], [2.8, 2.696, 7.376], [2.161, 1.354, 9.649], [1.1, 3.097, 11.224], [5.083, 7.372, 11.794], [9.347, 2.106, 7.415], [7.524, 4.675, 6.167], [10.35, 4.039, 10.976], [7.769, 8.031, 7.496], [2.637, 1.243, 12.333], [6.704, 9.218, 7.526], [0.088, 6.842, 8.734], [9.09, 3.693, 11.914], [3.265, 4.152, 5.292], [8.193, 6.123, 5.782], [9.105, 8.671, 5.256], [1.597, 1.541, 11.201], [5.574, 1.522, 13.098], [9.028, 0.514, 9.548], [6.499, 1.527, 11.756], [9.963, 10.041, 5.568], [0.976, 9.902, 5.049], [5.645, 8.907, 6.341], [2.952, 1.328, 8.241], [5.833, 0.482, 10.731], [0.206, 0.678, 11.484], [5.631, 2.967, 13.949], [3.797, 7.72, 10.919], [9.185, 0.252, 11.135], [7.53, 4.195, 11.971], [9.132, 6.2, 9.11], [2.338, 2.895, 5.82], [8.056, 1.111, 11.961], [3.762, 6.684, 9.676], [7.435, 5.004, 10.373], [3.351, 7.867, 7.415], [0.69, 3.065, 5.687], [9.98, 10.101, 7.191], [4.397, 5.188, 5.93], [4.944, 10.206, 9.659], [5.963, 9.1, 8.975], [7.302, 5.715, 12.67], [5.934, 4.643, 5.727], [2.359, 10.478, 5.664], [3.961, 5.355, 7.498], [3.424, 9.337, 5.242], [2.252, 0.192, 7.296], [2.692, 1.472, 5.069], [4.458, 0.77, 8.504], [8.807, 7.499, 6.389], [10.143, 7.243, 7.252], [4.354, 6.725, 5.315], [0.394, 7.803, 10.022], [9.69, 3.819, 9.47], [6.507, 3.058, 11.267], [9.003, 0.622, 7.972], [7.481, 0.161, 7.542], [0.427, 5.55, 11.182], [4.208, 4.744, 22.185], [5.358, 2.993, 22.61], [5.78, 8.195, 18.56], [7.8, 9.776, 15.976], [1.558, 7.695, 14.65], [0.438, 10.151, 16.385], [10.608, 3.002, 22.614], [1.444, 6.511, 19.0], [1.561, 8.372, 16.644], [1.452, 3.179, 18.983], [2.916, 3.0, 22.56], [9.456, 5.994, 18.314], [5.679, 4.744, 20.796], [7.011, 6.635, 19.016], [3.484, 8.153, 14.472], [5.678, 8.246, 20.793], [10.605, 10.001, 22.608], [8.052, 6.256, 14.683], [8.163, 10.0, 22.559], [8.205, 8.249, 20.602], [5.679, 1.247, 20.791], [7.023, 2.882, 18.96], [2.913, 9.997, 22.556], [1.934, 9.936, 18.905], [1.726, 5.587, 14.282], [2.957, 1.252, 20.601], [9.37, 0.238, 15.1], [2.956, 8.251, 20.596], [4.248, 8.715, 17.291], [5.355, 9.996, 22.606], [5.353, 6.494, 22.608], [7.168, 3.463, 13.636], [5.175, 8.154, 15.514], [1.544, 10.002, 21.083], [2.216, 1.422, 18.295], [8.206, 4.748, 20.604], [10.604, 6.498, 22.61], [8.294, 8.281, 14.562], [8.161, 6.502, 22.559], [5.936, 9.849, 15.029], [6.797, 2.996, 21.084], [8.655, 1.58, 18.512], [1.547, 3.002, 21.085], [3.877, 2.562, 18.092], [10.535, 1.116, 17.828], [8.208, 1.252, 20.603], [6.716, 9.881, 19.016], [8.165, 3.0, 22.56], [7.703, 4.817, 18.203], [4.206, 8.245, 22.182], [9.456, 8.249, 22.187], [0.533, 4.795, 18.047], [6.793, 6.496, 21.084], [9.459, 4.748, 22.188], [2.912, 6.501, 22.552], [4.211, 1.246, 22.184], [4.218, 6.76, 18.868], [3.93, 4.73, 18.605], [6.794, 9.997, 21.084], [0.428, 8.251, 20.797], [7.903, 5.013, 16.234], [9.327, 3.429, 18.131], [9.279, 9.283, 17.366], [2.154, 0.94, 16.343], [9.46, 1.251, 22.188], [2.584, 8.044, 18.374], [0.429, 1.255, 20.797], [2.957, 4.746, 20.599], [1.542, 6.5, 21.08], [10.321, 6.717, 15.552], [7.552, 1.241, 16.89], [0.427, 4.75, 20.795], [5.21, 2.508, 15.432], [2.963, 3.682, 15.337], [5.272, 5.892, 13.067], [2.582, 5.067, 17.251], [0.981, 9.572, 14.425], [8.88, 7.816, 18.652], [5.641, 4.574, 17.689], [9.511, 4.895, 14.038], [5.988, 6.543, 14.739], [3.536, 0.239, 14.191], [9.689, 9.236, 13.486], [7.416, 7.499, 10.85], [6.826, 8.099, 16.864], [8.91, 2.762, 15.211], [4.602, 4.118, 13.48], [5.734, 2.485, 17.344]]}, "run_times": ["melt and quench of 2 cells with the learned potential PET-MAD, 64 runs (160 atoms): 1,977 to 6,755 s each on 4 vCPUs (AMD EPYC, Intel Xeon).", "r²SCAN relaxation, 128 runs (160 atoms): 87 to 1,146 s each on 16 vCPUs (AMD EPYC, Intel Xeon).", "HSE06 single point, 4 runs (160 atoms): 406 to 487 s each on 16 vCPUs (AMD EPYC)."]}